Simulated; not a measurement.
{"material": "amorphous SiO₂/largely crystalline HfO₂ with an oxide layer of 50% Sr and 50% Ta", "family": "dipole layers between amorphous silica and largely crystalline hafnia", "design": {"dopant": "Ta", "codopant": "Sr", "share": 50}, "added_cations_1e14_per_cm2": {"Sr": 3.63, "Ta": 3.63}, "method": "Learned potentials made this structure. NEP89 quenched the two films, and PET-MAD relaxed them, and then, with every mass set to 25 u, melted the middle of the stack at 5000 K, held it at 3200 K for 4.5 ps, cooled it to 1400 K in 9 ps and then to 100 K, and relaxed it. r²SCAN at 500 eV (PAW, Γ point, dipole correction) then relaxed it for up to 12 steps, towards 0.12 eV/Å. Atoms tagged 0 stayed where the potentials put them, and those tagged 2 moved as one body. The undoped stacks' and crystalline oxides' values were calculated beforehand in the DFT code, with the same PAW files. A threshold shift is the vacuum step of a blank, which is the same stack with a layer of HfO₂, less this stack's.", "check_against_measurements": "This method missed its check: for six elements, differences between mean shifts were 0.32 V off, where 0.25 was allowed and predicting no change gives 0.44. That supports a large change's direction, and not its size. The other quantities are unchecked. Measured with Sr alone, in other stacks: the most negative of five caps of unknown dose (Kirsch et al., Applied Physics Letters, 2008), whose shifts were 0.25 to 0.6 V in size (Sivasubramani et al., VLSI Symposium 2007).", "limits": "There is no silicon channel, gate metal or fixed charge, and the layer was put at the interface by hand. The potentials have no explicit long-range electrostatics. PET-MAD's energies favour large dipoles more than r²SCAN's do, so it probably exaggerates differences between layers. The slab's free faces can set its gap. The melt's height is fixed by an assumed volume for each oxide, which the added thickness mostly repeats.", "note": "This is one small glass. Its step scatters from glass to glass by 0.6 to 1.2 V, depending on the layer, so only the mean of many is a prediction. A state's shares are as the DFT code divides it among the atoms, and another division would give other shares.", "zero_of_the_shifts": "The blank only adds HfO₂ to HfO₂, which should shift nothing, yet its vacuum step lies 0.26 ± 0.05 V from that of the stack with no layer, for an unknown cause. So the zero of these shifts is unsure by about that much, and those from the blank were mostly more negative than the measured ones.", "threshold_shift_of_all_cells_V": {"mean": -0.627, "standard_error": 0.074, "cells": 128, "mean_from_the_stack_with_no_layer": -0.362}, "r2SCAN": {"vacuum_step_hafnia_less_silica_eV": -0.416, "slab_gap_eV": 3.718, "highest_filled_state_shares": {"O": 0.95, "Si": 0.0, "Hf": 0.05, "Ta": 0.0, "Sr": 0.0}, "lowest_empty_state_shares": {"O": 0.34, "Si": 0.01, "Hf": 0.03, "Ta": 0.61, "Sr": 0.01}, "threshold_shift_V": -0.755, "largest_force_left_eV_per_angstrom": 0.156, "dopants": {"Sr": {"effective_coordination_number": 5.25, "oxygen_bond_angstrom": 2.521, "share_of_its_oxygens_on_Si": 0.37, "share_of_its_oxygens_on_Hf": 0.42}, "Ta": {"effective_coordination_number": 4.78, "oxygen_bond_angstrom": 1.928, "share_of_its_oxygens_on_Si": 0.32, "share_of_its_oxygens_on_Hf": 0.47}}, "Si_O_Si_bridges": 44, "oxygens_on_one_Si": 8, "O_O_bonds": 0}, "structure_from_the_learned_potentials": {"cell_angstrom": [10.5, 10.5, 29.0], "elements": "O O O O O Si Si O O O O O O O Si O O Si O O O Si Si Si Si O O Si O O O Si O Si O O O O O O O Si O O O Si O Si O O Si Si O O Si O Si O O Si Si O O O Si O Si O O Si O Si Hf Hf Hf Hf Hf O O O O Hf O O Hf O Hf Hf Hf O O O O Hf O Hf O O O O O O O O O O O O O O O Hf Hf O Hf O Hf O O O Hf O Hf O O O O Hf O Hf O Hf Hf Hf O O O O O O O O O Hf Ta O Sr O Sr Ta O Ta O O Sr O O O O Ta Sr O O O O O", "tags": "1110111100111110000111101000101100000110110110000100000100101100011000012121212121222121221112221112222122112112122122121111221111112122122122111111111111111111111111", "positions_angstrom": [[3.96, 8.6, 12.187], [2.655, 7.402, 10.234], [1.99, 4.404, 9.922], [6.349, 4.383, 5.574], [6.993, 8.904, 9.18], [3.512, 7.123, 11.619], [1.708, 3.614, 11.357], [4.908, 6.293, 11.279], [3.03, 7.819, 5.927], [0.044, 4.913, 8.305], [10.032, 0.44, 9.766], [5.89, 2.683, 12.0], [2.224, 10.287, 13.318], [7.458, 7.281, 11.207], [3.104, 10.028, 12.031], [4.617, 9.996, 6.095], [5.6, 1.878, 5.581], [1.66, 4.864, 8.361], [2.139, 3.711, 7.329], [2.66, 6.5, 12.842], [8.017, 9.724, 11.607], [7.565, 6.481, 14.953], [2.498, 8.769, 9.318], [7.954, 4.515, 5.839], [6.421, 6.142, 10.663], [3.749, 8.804, 8.276], [10.024, 2.492, 7.26], [2.183, 3.877, 5.708], [6.798, 2.717, 9.514], [4.959, 3.397, 7.654], [0.718, 2.303, 11.18], [7.156, 3.109, 11.023], [3.728, 3.622, 5.278], [8.817, 10.15, 5.975], [9.662, 0.844, 5.243], [1.021, 2.878, 5.113], [1.15, 9.013, 8.273], [8.253, 5.023, 14.492], [6.379, 6.375, 9.049], [2.187, 6.271, 7.766], [3.139, 3.093, 12.001], [4.387, 2.184, 11.506], [5.723, 0.973, 8.053], [9.478, 8.447, 9.743], [2.467, 9.925, 10.478], [6.803, 7.678, 8.126], [1.872, 5.429, 5.299], [10.202, 9.527, 8.757], [5.679, 7.827, 6.956], [4.272, 0.665, 11.952], [5.149, 3.364, 6.026], [10.038, 2.383, 5.632], [9.385, 9.998, 7.476], [8.171, 4.303, 7.454], [5.798, 0.552, 6.471], [4.277, 2.277, 9.892], [9.48, 3.697, 8.202], [8.848, 3.365, 5.092], [8.443, 2.188, 11.597], [4.233, 8.568, 6.761], [8.005, 8.619, 10.442], [9.32, 3.097, 9.639], [7.244, 10.468, 6.091], [8.555, 5.945, 5.322], [9.135, 7.288, 6.041], [7.147, 4.737, 11.107], [5.417, 2.355, 8.775], [8.223, 7.359, 7.4], [0.26, 7.228, 6.219], [1.817, 6.752, 6.254], [8.934, 8.699, 5.24], [9.795, 1.846, 10.552], [0.979, 1.324, 23.471], [5.343, 4.862, 19.809], [3.574, 3.074, 22.386], [0.005, 8.346, 19.741], [8.822, 6.574, 22.363], [3.888, 3.106, 20.182], [2.457, 4.823, 22.091], [6.48, 10.475, 16.841], [7.702, 4.825, 22.079], [2.658, 3.052, 18.436], [4.945, 3.078, 23.86], [7.387, 10.068, 23.896], [6.239, 1.323, 23.483], [1.115, 10.085, 19.921], [3.575, 6.576, 22.384], [7.89, 3.163, 18.437], [8.82, 10.074, 22.362], [2.131, 3.072, 23.908], [0.571, 3.892, 15.232], [1.44, 8.255, 18.185], [9.089, 10.047, 20.213], [6.239, 4.824, 23.48], [10.189, 3.074, 23.838], [0.983, 4.822, 23.473], [1.389, 1.257, 18.033], [5.512, 2.17, 15.169], [4.013, 4.931, 18.28], [4.984, 1.33, 21.901], [4.984, 8.324, 21.9], [7.388, 6.574, 23.894], [2.13, 6.574, 23.9], [3.782, 9.89, 20.24], [7.703, 8.324, 22.076], [10.231, 1.328, 21.882], [6.526, 3.161, 20.152], [9.131, 3.167, 20.117], [10.232, 8.328, 21.883], [6.642, 8.214, 18.239], [6.101, 2.236, 17.938], [6.241, 8.322, 23.478], [7.859, 6.648, 18.544], [7.387, 3.075, 23.896], [0.983, 8.325, 23.471], [3.845, 6.598, 20.26], [3.572, 10.077, 22.383], [4.943, 10.077, 23.855], [3.922, 8.211, 18.206], [2.128, 10.075, 23.904], [2.641, 9.981, 18.498], [9.116, 6.532, 20.164], [5.356, 1.525, 19.877], [6.357, 10.237, 19.775], [10.19, 6.575, 23.838], [4.943, 6.576, 23.86], [1.525, 4.812, 18.211], [5.226, 8.333, 19.754], [1.125, 2.983, 19.926], [2.609, 6.563, 18.641], [6.757, 4.904, 18.201], [0.107, 4.773, 19.771], [8.82, 3.075, 22.363], [10.451, 1.275, 19.67], [2.456, 1.326, 22.088], [10.232, 4.822, 21.885], [8.861, 1.276, 18.305], [2.458, 8.328, 22.09], [4.982, 4.829, 21.9], [3.526, 10.361, 16.326], [10.187, 10.08, 23.837], [7.703, 1.324, 22.085], [6.384, 6.59, 20.075], [7.796, 9.951, 18.373], [9.555, 4.808, 16.015], [8.282, 6.44, 16.445], [1.753, 1.331, 15.227], [0.166, 6.352, 15.022], [4.972, 4.511, 16.074], [5.002, 1.143, 16.618], [3.357, 2.697, 16.574], [7.807, 9.456, 13.52], [1.147, 6.558, 20.056], [6.111, 9.749, 13.995], [7.667, 2.367, 14.233], [2.928, 5.667, 15.386], [9.412, 4.883, 18.057], [5.981, 6.526, 14.991], [8.804, 0.259, 14.282], [1.546, 5.455, 14.212], [4.268, 8.368, 14.859], [3.966, 1.156, 18.474], [9.144, 8.392, 18.245], [8.526, 3.257, 16.363], [8.233, 7.725, 14.142], [1.063, 4.466, 12.555]]}, "structure_after_r2SCAN": {"cell_angstrom": [10.5, 10.5, 29.0], "elements": "O O O O O Si Si O O O O O O O Si O O Si O O O Si Si Si Si O O Si O O O Si O Si O O O O O O O Si O O O Si O Si O O Si Si O O Si O Si O O Si Si O O O Si O Si O O Si O Si Hf Hf Hf Hf Hf O O O O Hf O O Hf O Hf Hf Hf O O O O Hf O Hf O O O O O O O O O O O O O O O Hf Hf O Hf O Hf O O O Hf O Hf O O O O Hf O Hf O Hf Hf Hf O O O O O O O O O Hf Ta O Sr O Sr Ta O Ta O O Sr O O O O Ta Sr O O O O O", "tags": "1110111100111110000111101000101100000110110110000100000100101100011000012121212121222121221112221112222122112112122122121111221111112122122122111111111111111111111111", "positions_angstrom": [[3.896, 8.637, 12.169], [2.626, 7.407, 10.253], [2.056, 4.39, 9.873], [6.349, 4.383, 5.574], [6.978, 8.944, 9.128], [3.53, 7.149, 11.625], [1.741, 3.63, 11.301], [4.931, 6.348, 11.25], [3.03, 7.819, 5.927], [0.044, 4.913, 8.305], [10.053, 0.44, 9.744], [5.906, 2.664, 11.965], [1.886, 10.284, 12.976], [7.449, 7.359, 11.18], [3.032, 10.033, 11.944], [4.617, 9.996, 6.095], [5.6, 1.878, 5.581], [1.66, 4.864, 8.361], [2.139, 3.711, 7.329], [2.839, 6.436, 12.907], [8.09, 9.756, 11.539], [7.693, 5.826, 14.423], [2.494, 8.759, 9.301], [7.954, 4.515, 5.839], [6.435, 6.168, 10.666], [3.749, 8.804, 8.276], [10.024, 2.492, 7.26], [2.183, 3.877, 5.708], [6.796, 2.763, 9.5], [4.959, 3.397, 7.654], [0.752, 2.32, 11.134], [7.172, 3.135, 11.016], [3.728, 3.622, 5.278], [8.817, 10.15, 5.975], [9.662, 0.844, 5.243], [1.021, 2.878, 5.113], [1.15, 9.013, 8.273], [8.473, 4.414, 13.992], [6.406, 6.386, 9.052], [2.187, 6.271, 7.766], [3.167, 3.138, 11.988], [4.388, 2.169, 11.518], [5.723, 0.973, 8.053], [9.471, 8.425, 9.696], [2.533, 9.979, 10.356], [6.803, 7.678, 8.126], [1.872, 5.429, 5.299], [10.202, 9.527, 8.757], [5.679, 7.827, 6.956], [4.208, 0.676, 12.019], [5.149, 3.364, 6.026], [10.038, 2.383, 5.632], [9.385, 9.998, 7.476], [8.171, 4.303, 7.454], [5.798, 0.552, 6.471], [4.289, 2.237, 9.901], [9.48, 3.697, 8.202], [8.848, 3.365, 5.092], [8.454, 2.153, 11.542], [4.233, 8.568, 6.761], [8.006, 8.676, 10.367], [9.33, 3.102, 9.636], [7.244, 10.468, 6.091], [8.555, 5.945, 5.322], [9.135, 7.288, 6.041], [7.16, 4.766, 11.102], [5.418, 2.355, 8.78], [8.223, 7.359, 7.4], [0.26, 7.228, 6.219], [1.817, 6.752, 6.254], [8.934, 8.699, 5.24], [9.825, 1.845, 10.528], [1.107, 0.722, 22.904], [5.446, 4.268, 19.265], [3.701, 2.472, 21.82], [0.124, 7.741, 19.17], [8.95, 5.972, 21.796], [4.027, 2.514, 19.663], [2.585, 4.22, 21.524], [6.426, 9.903, 16.378], [7.83, 4.223, 21.512], [2.762, 2.474, 17.966], [5.072, 2.476, 23.293], [7.514, 9.466, 23.33], [6.366, 0.72, 22.916], [1.212, 9.493, 19.378], [3.702, 5.974, 21.817], [7.974, 2.566, 17.935], [8.948, 9.472, 21.795], [2.259, 2.469, 23.341], [0.826, 3.583, 14.88], [1.538, 7.694, 17.605], [9.191, 9.449, 19.635], [6.367, 4.222, 22.913], [10.316, 2.471, 23.271], [1.111, 4.219, 22.906], [1.432, 0.683, 17.519], [5.538, 1.638, 14.672], [4.096, 4.266, 17.766], [5.112, 0.728, 21.334], [5.112, 7.722, 21.333], [7.515, 5.972, 23.327], [2.257, 5.972, 23.333], [3.89, 9.26, 19.662], [7.831, 7.721, 21.509], [10.359, 0.725, 21.315], [6.66, 2.548, 19.622], [9.255, 2.558, 19.561], [10.359, 7.726, 21.316], [6.718, 7.602, 17.653], [6.14, 1.715, 17.388], [6.368, 7.719, 22.911], [7.953, 6.055, 18.046], [7.515, 2.473, 23.329], [1.111, 7.723, 22.904], [3.962, 6.011, 19.626], [3.7, 9.475, 21.816], [5.071, 9.475, 23.288], [4.043, 7.63, 17.567], [2.256, 9.472, 23.337], [2.72, 9.389, 17.954], [9.25, 5.947, 19.635], [5.479, 0.927, 19.327], [6.462, 9.632, 19.231], [10.318, 5.973, 23.271], [5.071, 5.973, 23.293], [1.59, 4.173, 17.648], [5.307, 7.718, 19.182], [1.246, 2.387, 19.424], [2.712, 5.95, 17.923], [6.84, 4.306, 17.661], [0.24, 4.194, 19.241], [8.948, 2.472, 21.796], [10.536, 0.68, 19.128], [2.583, 0.724, 21.521], [10.359, 4.22, 21.318], [8.905, 0.678, 17.76], [2.586, 7.725, 21.523], [5.109, 4.226, 21.334], [3.511, 9.832, 15.855], [10.315, 9.478, 23.27], [7.83, 0.721, 21.518], [6.508, 5.997, 19.54], [7.88, 9.348, 17.831], [9.657, 4.263, 15.599], [8.306, 5.791, 15.953], [1.541, 0.875, 14.999], [0.238, 6.048, 14.894], [5.054, 3.928, 15.6], [4.985, 0.612, 16.109], [3.398, 2.144, 16.075], [7.96, 8.88, 13.306], [1.28, 5.969, 19.41], [6.265, 9.107, 13.757], [7.734, 1.654, 13.94], [2.99, 5.541, 15.501], [9.469, 4.339, 17.586], [6.111, 5.817, 14.406], [8.908, -0.433, 14.295], [1.683, 5.286, 14.156], [4.568, 7.748, 14.956], [4.02, 0.597, 17.977], [9.227, 7.78, 17.699], [8.755, 2.639, 15.884], [8.404, 7.081, 13.7], [1.087, 4.585, 12.394]]}, "run_times": ["melt and quench of 2 cells with the learned potential PET-MAD, 64 runs (166 atoms): 3,141 to 6,192 s each on 4 vCPUs (AMD EPYC).", "r²SCAN relaxation, 128 runs (166 atoms): 117 to 1,399 s each on 16 vCPUs (AMD EPYC, Intel Xeon).", "HSE06 single point, 4 runs (166 atoms): 472 to 750 s each on 16 vCPUs (AMD EPYC, Intel Xeon)."]}